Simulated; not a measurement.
{"formula": "Sc5GeTe5", "space_group": "C2/m", "property": "optical response and colour of a metal", "method": {"name": "r²SCAN+rVV10", "program": "dft", "known_error": "In our tests on 21 metals, its reflectance near 633 nm missed the measured one by 4 percentage points in the median, but by 19 to 28 in copper, TiN and AuAl₂, and in an earlier test by 38 in VN."}, "notes": ["The spectrum is that of independent particles, without local fields or spin–orbit coupling. The free electrons' damping isn't calculated, but taken as 0.1 eV. The transitions between bands are smeared by 0.1 eV, and their lifetimes, which would smooth peaks and dips, are left out.", "A reflectance is a flat surface's at normal incidence, and the colour is that of its mirror reflection in daylight. They and ε are means over polarisations. The film is free-standing and has that mean ε, and the sunlight is AM1.5G. The sphere is far smaller than the wavelength, and a value for a range is a mean over photon energy.", "The lowest plasmon is taken as the first energy at which ε₁ rises through zero with an ε₂ under 2, or under 5 if that zero is sharp. The strongest peak of energy loss can lie far higher."], "values": {"unscreened_plasma_energy_of_free_electrons_eV": 2.56, "least_unscreened_plasma_energy_over_polarisations_eV": 2.35, "polarisation_of_plasmon_and_onset": "in the direction in which the crystal conducts best", "lowest_plasmon_eV": 0.75, "interband_onset_eV": null, "width_of_clear_window_above_plasmon_eV": 0.04, "reflectance_percent": {"450 nm": 39, "550 nm": 39, "633 nm": 38, "650 nm": 37}, "permittivity_at_633_nm": {"ε1": 10, "ε2": 10}, "interband_ε2": {"0.5 eV": 3.4, "0.75 eV": 3.6, "1 eV": 4.2, "1.25 eV": 6.0, "1.5 eV": 9.3, "2 eV": 10, "3 eV": 10, "5 eV": 7.3}, "colour_CIELAB": {"L*": 69, "a*": -1, "b*": -1, "C*": 1}, "sunlight_absorbed_by_an_opaque_piece_percent": 63, "daylight_through_a_10_nm_film_percent": 35, "width_of_hyperbolic_range_eV": 0.0, "absorption_of_a_small_sphere_in_water_um2_per_um3": {"400 to 700 nm": 12, "700 to 1350 nm": 4.1}, "mean_interband_ε2_from_800_to_2500_nm": 5.1}, "structure": {"cell": {"a": 12.93, "b": 5.786, "c": 8.139, "beta": 108.67}, "sites": [["Sc", "2a", 0, 0, 0], ["Sc", "4i", 0.344, 0, 0.1586], ["Sc", "4i", 0.3452, 0, 0.6847], ["Ge", "2b", 0, 0.5, 0], ["Te", "2d", 0, 0.5, 0.5], ["Te", "4i", 0.1649, 0, 0.827], ["Te", "4i", 0.1718, 0, 0.3352]], "relaxed_in": "r²SCAN+rVV10", "starting_structure": "a calculated one from the Alexandria database"}, "ground_state": {"method": "r²SCAN+rVV10", "program": "dft", "energy_above_hull_meV_per_atom": 17, "magnetic_order": "none"}, "notes_on_the_results": {"notes": ["The free electrons' plasma energy is 2.56 eV (2.8 along b, 2.5 at 53° from a and 2.4 at 35° from c). The plasmon is given for light polarised in the direction in which the crystal conducts best. With the transitions between bands, the lowest plasmon lies at 0.75 eV, where that polarisation's ε₁ rises through zero and ε₂, with the free electrons' part, is 2.7. With such a loss a zero counts only if its width is under a fifth of its energy, and this one's width is 0.11 eV, which depends on the assumed damping.", "Up to 8 eV, the mean ε₂ of the transitions between bands has a local peak of 13 at 2.6 eV. For light polarised in the direction in which the crystal conducts best, the ε₂ of the transitions between bands is already over 1 at 0.3 eV, the lowest energy that is looked at, so no onset is given. But it falls under 1 higher up. Counting only energies below 5 eV, it stays there longest from 0.58 eV, and that stretch ends at 0.78 eV. It stays under 1 from the plasmon up to 0.78 eV, which is a clear window of 0.04 eV, less than the transitions are smeared by.", "At 633 nm, depending on the polarisation, the reflectance runs from 36 to 40%, a contrast of 4 points.", "Between 0.5 and 5 eV, a small sphere of it in water absorbs with its most prominent peak at 0.68 eV, where its cross-section for each volume is 13 μm² per μm³ and ε is −3.7 + 3.1i for the polarisation that absorbs most. By 5 eV that cross-section has risen further, to 52. The sphere's plasmon needs ε₁ near −3.5 and a small ε₂.", "From 6.44 eV to 6.90 eV, ε₁ is negative for one polarisation and positive for another, and that is the widest of several such stretches. But to count as hyperbolic it has to be larger in size than ε₂ in both, and no such range is 0.05 eV wide. Within that stretch it comes nearest at 6.58 eV, where ε is −0.40 + 6.5i perpendicular to the ab plane and 0.42 + 6.8i along a."]}, "run_times": {"this_property": ["r²SCAN+rVV10 single point with independent-particle optics (11 atoms, 240 k-points, 105 empty bands): 23 min on 16 vCPUs (AMD EPYC)."]}}